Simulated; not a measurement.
{"property": "formation energy and charge levels of a defect in a 2D semiconductor or insulator", "host": "monolayer WSe₂ (2H) under 4% biaxial tension", "formula": "WSe2", "defect": "Te on a site of Se", "symbol": "Te_Se", "series": ["Atoms on a site of Se, in monolayer WSe₂ under 4% biaxial tension, with what is put in changing", "Te_Se in monolayer WSe₂, with the biaxial strain changing"], "method": "Plane-wave PAW DFT in our DFT code, on a free-standing monolayer that repeats only in its plane, with no symmetry and no vibrations. r²SCAN+rVV10 made 54 rough relaxations in a cell of 48 sites at one k-point, from different sites, remade bonds, random moves and net spins, and from the lowest neutral shapes among 120 relaxations in a learned potential. The search had no starts from the learned potential PET-MAD. In 3,051 other cases its starts gave a neutral form over 0.1 eV (4% of a typical gap) below the other first starts' in 1.0%, and such a form of another defect in 2.4%. That test covered only neutral states. r²SCAN+rVV10 relaxed the lowest few at each charge in the main cell of 108 sites at Γ, and HSE06, which has no dispersion here, relaxed the lowest few of those, and each charge's shape at the next. r²SCAN+rVV10 also tried HSE06's lowest. rev-vdW-DF2 relaxed only r²SCAN+rVV10's lowest, or failing that HSE06's. Each of these three functionals has its own lattice, which is strained and held. Forces were brought under 0.025 eV/Å. The charges from −2 to +2 were tried. The screened hybrid is a single point on HSE06's structure. It is r²SCAN with a share of exact exchange that follows the sheet's calculated screening, from 6% at short range to 100% at long range. Spin–orbit coupling is only in the values that name it, which are single points with any moment along the normal. Each listed charge's lowest state in the main cell was tested by our DFT code's search for lower electronic states. A charged cell is corrected to a lone defect by our own form of the dielectric-slab correction (after Komsa and others, Phys. Rev. X 4, 031044), with r²SCAN+rVV10's static polarisabilities and the far atoms' potentials.", "lab_check_and_known_error": "This kind missed its lab check for levels, sites and ionisation energies, and passed it for the type of doping. The levels were measured by tunnelling in Mo and W dichalcogenides on substrates, while these sheets are free, and are themselves uncertain by 0.1 to 0.35 eV. With spin–orbit shifts added, HSE06's one-electron levels missed 21 measured depths by 0.30 eV on average (14% of the gap, against a mark of 10%), mostly by being shallower, and ordered 87% of clearly different pairs rightly. Its charge transition levels missed 12 by 0.29 eV (15%), the screened hybrid's by 0.27 (14%), and both ordered only 55% rightly. HSE06 had the measured type of doping in 24 of 26 cases, and the site, shape or spin in 10 of 14, some of them measured on thicker crystals, and two hosts' ionisation energies missed by 3% on average. Before doubtful measurements were set aside those were 25 of 29, 10 of 15 and, for three hosts, 6%. No formation energy was checked against a measurement. In r²SCAN+rVV10, and mostly in Mo and W dichalcogenides, a cell about twice as large moved formation energies and levels by 0.02 eV on average (under 1% of the mean energy or gap), though a shallow carrier's can move by 0.2. In that functional VASP repeated 49 formation energies to 0.02 eV on average (0.7% of their mean size), and 99 levels to under 0.01 eV (0.3% of the gap). In 59 cases from across this kind, a search with three times the starts found an HSE06 state that was over 0.1 eV lower (4% of a typical gap) at 10 of 195 charges, by up to 0.85 eV, though at none in a Mo or W dichalcogenide.", "definitions": "A defect counts as named while its guests stay near their sites and no other atom leaves its own by most of a bond. Other defects of the same atoms, such as swaps, weren't searched in full. Charge transition levels are thermodynamic, between the lowest shapes and spins found at each charge, and include the weakly screened energy of charging a sheet in vacuum. Of the band gaps, only the screened hybrid's and G₀W₀'s have that energy too, so a level just beyond another method's edge (a negative depth) can be inside a free sheet's gap. The screened hybrid's depths can be a few tenths of an eV too large, as its gap is mostly wider than G₀W₀'s and lacks spin–orbit coupling. A substrate or a dielectric would narrow the gap, and make donors and acceptors shallower. A carrier spreads over the cell if its mean weight on the outer half of the atoms is over 60% of that on all. A charge that is only such a carrier isn't counted, and a method that doesn't hold a charge has no value for its levels. A defect that is positive at mid-gap acts as a donor, and one that is negative as an acceptor, while a neutral one may still be a deep trap. There two charges are given where a level lies within 0.1 eV, and a neutral defect's spread carrier counts as given up. The screening length is 2π times the in-plane polarisability. One-electron levels are Kohn–Sham eigenvalues above that method's valence band, aligned by the far atoms with no charge correction. They're among the ten bands on either side of the last filled one, less those that spread over the cell. Without spin or spin–orbit coupling each holds two electrons. HSE06's solid reservoirs have r²SCAN+rVV10's cells, which are scaled to its own minimum unless they hold layers, chains or molecules. In a limit that is rich in one of the host's elements, the monolayer sets the other's, and no further compound is considered. A method in which the monolayer is unstable against its elements has no such limits. Heights count from the bent sheet, and nearest atoms are in Å from the defect's middle, with z along the normal. Moments are Hirshfeld's. A small v is a vacancy.", "notes": ["At the charge +2, r²SCAN+rVV10 didn't hold a further hole at the defect.", "At the charge +1, r²SCAN+rVV10 didn't hold a further hole at the defect.", "At the charge -1, r²SCAN+rVV10 didn't hold a further electron at the defect.", "At the charge -2, r²SCAN+rVV10 didn't hold a further electron at the defect."], "host_values": {"lattice_constants_Å": {"HSE06": [3.419], "r²SCAN+rVV10": [3.431], "rev-vdW-DF2": [3.437]}, "bonds_in_HSE06_Å": {"W–Se": [2.55]}, "band_gap_eV": {"HSE06": 1.49, "screened hybrid": 1.95, "r²SCAN+rVV10": 1.12, "rev-vdW-DF2": 1.09, "r²SCAN+rVV10 with spin–orbit coupling": 0.96}, "valence_band_from_the_vacuum_eV": {"HSE06": -5.59, "screened hybrid": -5.85, "r²SCAN+rVV10": -5.4, "rev-vdW-DF2": -5.42, "r²SCAN+rVV10 with spin–orbit coupling": -5.26}, "static_screening_length_in_r²SCAN+rVV10_Å": 47.7, "formation_energy_eV_per_formula_unit": {"HSE06": -1.8, "r²SCAN+rVV10": -1.48, "rev-vdW-DF2": -1.35}}, "formation_energy_when_neutral_eV": {"from solid Te (P3_121) and solid Se (P3_121)": {"HSE06": 0.61, "r²SCAN+rVV10": 0.65, "rev-vdW-DF2": 0.61}, "on the two limits": "They are lower bounds, since a guest's own compounds with the host's elements may form first, which can raise them by several eV.", "W-rich, with Te from solid Te (P3_121)": {"HSE06": -0.29, "r²SCAN+rVV10": -0.09, "rev-vdW-DF2": -0.06}, "Se-rich, with Te from solid Te (P3_121)": {"HSE06": 0.61, "r²SCAN+rVV10": 0.65, "rev-vdW-DF2": 0.61}}, "charge_with_the_Fermi_level_at_mid_gap": {"HSE06": "0", "screened hybrid": "0", "r²SCAN+rVV10": "0", "rev-vdW-DF2": "0"}, "charges_stable_within_the_gap": {"HSE06": [0], "screened hybrid": [0]}, "charge_transition_levels": [], "agreement_of_the_methods": "HSE06, r²SCAN+rVV10 and rev-vdW-DF2 agree on the sign of the formation energy from the elements, and span 0.04 eV, or 6% of the largest. HSE06, screened hybrid, r²SCAN+rVV10 and rev-vdW-DF2 agree on its charge at mid-gap.", "states": [{"charge": 0, "method": "HSE06", "net_spin_μB": 0, "structure": "One Te lies 0.23 Å outwards from a site of Se, with 3 W at 2.73 Å.", "Bader_charges_e": ["Te -0.29"], "one_electron_levels_in_the_gap_eV": {"HSE06": [], "r²SCAN+rVV10 with spin–orbit coupling": []}, "nearest_atoms": ["Te 0.00 0.00 1.88", "W 0.00 -2.02 0.05", "W -1.75 1.01 0.05", "W 1.75 1.01 0.05", "Se 0.00 0.00 -1.51", "Se 1.73 -3.00 1.64", "Se 3.46 0.00 1.64", "Se -1.73 3.00 1.64", "Se -3.46 0.00 1.64", "Se -1.73 -3.00 1.64", "Se 1.73 3.00 1.64"]}], "run_times": ["r²SCAN+rVV10 single point in our DFT code (48 atoms): 34 s on 4 vCPUs (Intel Xeon).", "r²SCAN+rVV10 rough relaxations of the search, up to eight in turn, in our DFT code, 13 runs (48 atoms): 56 to 1,170 s each on 4 vCPUs (AMD EPYC 9755).", "relaxations with a learned potential, and not DFT (48 atoms): 6 s on one shared H100.", "r²SCAN+rVV10 single point in our DFT code, 3 runs (108 atoms): 76 to 84 s each on 16 vCPUs (Intel Xeon, Intel Xeon 6975P-C).", "r²SCAN+rVV10 relaxation in our DFT code, 7 runs (108 atoms): 117 to 751 s each on 16 vCPUs (AMD EPYC 9755).", "HSE06 single point in our DFT code (108 atoms): 291 s on 16 vCPUs (AMD EPYC 9755).", "HSE06 relaxation in our DFT code (108 atoms): 12 s on one H100.", "HSE06 search for a lower electronic state in our DFT code (108 atoms): 51 s on one H100.", "r²SCAN+rVV10 search for a lower electronic state in our DFT code (108 atoms): 664 s on 16 vCPUs (Intel Xeon 6975P-C).", "screened hybrid single point in our DFT code (108 atoms): 25 s on one H100.", "screened hybrid single point with a search for a lower electronic state in our DFT code (108 atoms): 45 s on one H100.", "rev-vdW-DF2 single point in our DFT code (108 atoms): 64 s on 16 vCPUs (Intel Xeon).", "rev-vdW-DF2 relaxation with a search for a lower electronic state in our DFT code (108 atoms): 67 s on 16 vCPUs (AMD EPYC 9755).", "r²SCAN+rVV10 spin–orbit single point in our DFT code (108 atoms): 15 s on one H100.", "r²SCAN+rVV10 spin–orbit single point with a search for a lower electronic state in our DFT code (108 atoms): 22 s on one H100."]}